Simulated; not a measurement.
{"formula": "Ca2Ni2P", "space_group": "C2/c", "property": "plasma frequency and Fermi velocity", "method": {"name": "r²SCAN", "program": "The DFT code and BoltzTraP2 26.3.1", "known_error": "In our tests on 28 metals, its plasma frequencies missed the measured ones by 13% in the median and were mostly too high, most of all in the magnets Fe and FeSn, at 1.7 and 2.6 times the measured."}, "notes": ["BoltzTraP2 interpolated the bands from 866 irreducible k-points. The sums over the Fermi surface are at 300 K, without spin–orbit coupling. The plasma frequency is Drude's, unscreened. All electrons are taken to have one mean free path λ, which isn't calculated. Correlations that make electrons heavier are left out."], "structure": {"cell": {"a": 8.903, "b": 5.44, "c": 7.494, "beta": 100.33}, "sites": [["Ca", "8f", 0.1568, 0.1118, 0.1589], ["Ni", "8f", 0.1152, 0.3772, 0.5033], ["P", "4e", 0, 0.5907, 0.25]], "relaxed_in": "r²SCAN", "starting_structure": "a calculated one from the Alexandria database"}, "values": {"plasma_frequency_eV": 2.56, "rms_fermi_velocity_1e5_m_per_s": 2.93, "resistivity_times_mean_free_path_1e-16_ohm_m2": 24.5, "lowest_plasma_frequency_eV": 1.28, "highest_plasma_frequency_eV": 4.04, "resistivity_times_mean_free_path_along_best_axis_1e-16_ohm_m2": 10.5, "resistivity_times_mean_free_path_along_worst_axis_1e-16_ohm_m2": 78.9}, "ground_state": {"method": "r²SCAN", "program": "dft", "energy_above_hull_meV_per_atom": 127, "magnetic_order": "none"}, "notes_on_the_results": {"notes": ["The plasma frequency is 4.04 eV at 2° from c, 1.31 along b and 1.28 at 2° from the normal to the bc plane, with a root mean square of 2.56. On their own k-mesh, these sums have 0.52 states per eV and atom at the Fermi level.", "The resistivity times λ is 10.5 × 10⁻¹⁶ Ω m² at 3° from c, 70.3 at 3° from the normal to the bc plane and 78.9 along b, with a harmonic mean of 24.5."]}, "run_times": {"this_property": ["r²SCAN single point with band energies, 5 runs (10 atoms, 288 k-points): from 6 s (bands at 115 k-points) to 42 s (bands at 322 k-points) on 16 vCPUs, summing to 2.1 min.", "BoltzTraP2, band interpolation and Boltzmann transport, 3 runs (10 atoms, 4 bands): from 4 s (115 irreducible k-points) to 6 s (866 irreducible k-points) on 4 vCPUs (AMD EPYC), summing to 14 s.", "Together these used 35 vCPU-minutes."]}}